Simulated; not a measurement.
{"formula": "CsAl(NH2)4", "space_group": "P4/n", "property": "orbital make-up of the electronic states", "method": {"name": "r²SCAN+rVV10, with Löwdin's projections of the states", "program": "our DFT code", "known_error": "In our tests on 61 crystals, our DFT code and VASP agreed within 0.05 eV on a centre and 1 point on a share nine times in ten, but another choice of orbitals often changes a share by 10 to 60% of itself, and typically moves a centre by 0.1 eV, or by 0.3 for an early metal's d and 0.7 for a metal's p."}, "notes": ["Our DFT code projects the states on free atoms' orbitals, made orthogonal by Löwdin's method, and our own script averages over energy, so counts and shares are approximate.", "A shell's centre is the mean energy of the middle 80% of its filled states, over all its element's atoms, and its marks are the means around their 10% and 90% points. Its count includes its share of the bonds, so a formally empty shell has one too.", "What a shell has below the lowest energy that is counted, as in the 2s bands of N, O and F, is left out, so its count can be short.", "Energies are from the valence-band top, and states are counted down to −12 eV, or −17 for Cs 5p. A shell may have gaps between its marks, so its centre is a mean and needn't be a level. Weight in a distant band can pull a mark far out, and the centre too.", "The shares of the highest filled and the lowest empty state are means over any states that are degenerate with them. Those within 0.3 eV can differ, since a flatter band nearby can outweigh that state.", "The empty d shell of Cs isn't projected on, so the other atoms' shares take in part of that weight.", "These states are calculated without spin–orbit coupling, which would split Cs 5p.", "The remaining notes are on the crystal's structure and ground state.", "The gap in r²SCAN+rVV10 is typically 20 to 30% too narrow, by our tests."], "caution": "Some of these results are doubtful; see the notes after them.", "values": {"filled_shells": {"Cs 5p": {"electrons_per_atom": 5.9, "centre_eV": -7.59, "lower_mark_eV": -7.8, "upper_mark_eV": -6.6}, "Al 3p": {"electrons_per_atom": 1.0, "centre_eV": -3.48, "lower_mark_eV": -6.4, "upper_mark_eV": -0.8}, "N 2p": {"electrons_per_atom": 4.5, "centre_eV": -3.25, "lower_mark_eV": -6.6, "upper_mark_eV": -0.3}, "H 1s": {"electrons_per_atom": 0.4, "centre_eV": -5.92, "lower_mark_eV": -7.3, "upper_mark_eV": -3.6}}, "shares_within_0.3_eV_of_the_valence_band_top_percent": {"N 2p": 95, "H 1s": 1, "the rest": 4}, "shares_within_0.3_eV_of_the_conduction_band_bottom_percent": {"H 1s": 12, "N 2p": 3, "Al 3p": 1, "the rest": 85}, "shares_of_the_highest_filled_state_percent": {"N 2p": 97, "the rest": 3}, "shares_of_the_lowest_empty_state_percent": {"H 1s": 12, "N 2p": 1, "the rest": 88}}, "structure": {"origin_choice": 2, "cell": {"a": 7.392, "c": 5.208}, "sites": [["Cs", "2c", 0.25, 0.25, 0.2486], ["Al", "2a", 0.25, 0.75, 0], ["N", "8g", 0.0763, 0.6696, 0.2284], ["H", "8g", 0.0341, 0.4101, 0.7958], ["H", "8g", 0.0702, 0.7279, 0.4043]], "relaxed_in": "r²SCAN+rVV10", "starting_structure": "a calculated one from the Materials Project"}, "ground_state": {"method": "r²SCAN+rVV10", "program": "our DFT code", "energy_above_hull_meV_per_atom": 0, "magnetic_order": "none"}, "notes_on_the_results": {"notes": ["The highest energy at which Cs 5p holds most of the states is −7.48 eV, and the next band begins 0.10 eV above that.", "The rest of the states lies in shells that aren't named, such as most elements' outer s, or in no orbital, as between the atoms. At the conduction-band bottom it is so large that the named shells are a poor description. Most metals' empty p shells aren't projected on, so their neighbours' counts and shares take in part of that weight."]}, "run_times": {"this_property": ["Our DFT code, r²SCAN+rVV10 single point with density of states (28 atoms, 80 k-points, 704-point k-mesh for the density of states): 18 s on 16 vCPUs (AMD EPYC)."]}}